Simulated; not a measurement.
{"formula": "Rb3Pu3SnTe8", "space_group": "R-3m", "property": "Mössbauer parameters", "of": {"nucleus": "119Sn"}, "method": {"name": "r²SCAN+rVV10", "program": "dft", "known_error": "In our tests its isomer shifts missed 27 measured ones by 0.12 mm/s on average, and its splittings were typically a quarter off, and too large for tin(II)."}, "notes": ["The parameters are for atoms at rest. Velocities are for the γ ray of 23.87 keV. The splitting has the sign of eQVzz, for the excited level's tabulated quadrupole moment Q of −132 mb (Stone, IAEA, INDC(NDS)-0833, 2021).", "The hyperfine field rests on the calculated magnetic order, leaves out its orbital and dipolar parts, and isn't given as a value. At Sb in Pd₂MnSb it was 15% too large (Phys. Rev. C 13, OSTI 7362589).", "The isomer shift is against CaSnO₃ or SnO₂, from the density at the nucleus by a straight line that is fitted to the measured shifts of 27 sites. How well it ranks similar crystals hasn't been tested.", "Spin–orbit coupling is left out, which can move the gradients at and beside Pu, Sn and Te. In our tests it moved some heavy elements' by next to nothing, and Bi's in Bi₂Se₃ by over half.", "The gradients are those of the magnetic state, whose order, uneven filling of the orbitals or slight distortion can give a site a gradient or an asymmetry that the structure's symmetry forbids.", "The remaining notes are on the crystal's structure and ground state.", "A partly filled 5f shell has several states in r²SCAN, and a calculation can end in one that is up to 0.1 eV per atom above the lowest, with another gap and another ranking of the magnetic orders. In our tests, r²SCAN's volumes for metals with moments on plutonium ran from 6% too small to 10% too large.", "The ground state's moments on plutonium are the spins alone, without the orbital moments that spin–orbit coupling brings. The real moments on plutonium, and their order, may be quite different, and in many such metals they vanish.", "DFT can miss strong correlation in the 5f bands of plutonium, so the real states at the Fermi level may be quite different.", "r²SCAN+rVV10 can give a metal moments that are too large, or that the real one lacks, and can choose the wrong order."], "caution": "The crystal's structure or ground state is in some doubt; see the notes after the results.", "structure": {"cell": {"a": 9.014, "c": 25.573}, "sites": [["Rb", "9d", 0.5, 0, 0.5], ["Pu", "9e", 0.5, 0, 0], ["Sn", "3a", 0, 0, 0], ["Te", "6c", 0, 0, 0.2651], ["Te", "18h", 0.1705, 0.8295, 0.6013]], "relaxed_in": "r²SCAN+rVV10", "starting_structure": "a calculated one from the Alexandria database"}, "values": {"sites": {"Sn": {"isomer_shift_mm_per_s": 2.36, "quadrupole_splitting_mm_per_s": 0.2, "Vzz_1e21_V_per_m2": -2.46, "asymmetry": 0, "Vzz_axis": "along c", "contact_hyperfine_field_T": null}}}, "ground_state": {"method": "r²SCAN+rVV10", "program": "dft", "energy_above_hull_meV_per_atom": 55, "magnetic_order": "ferromagnetic", "kind_of_order_is_decided_in_this_method": false}, "notes_on_the_results": {"notes": ["At Sn the calculation gives a contact hyperfine field of +10.9 T, counted as positive along the crystal's net spin moment.", "By Löwdin's projections, Sn's valence shell holds 1.56 s and 2.08 p electrons, of which the p orbital along the axis of Vzz holds 0.73 electrons, and the two across it 0.68 each on average. These counts move charge from anions to cations, so they compare only between sites with like neighbours, and to about 0.03 electron. In our tests an imbalance of under 0.2 electron followed the gradient poorly. In a few test crystals an s electron was worth about +3.6 mm/s of shift, and a p electron −0.4.", "The remaining notes are on the crystal's structure and ground state.", "The magnetic order is undecided, since the lowest states are too close to rank with confidence.", "Spin–orbit coupling takes the ground state's density of states at the Fermi level from 0.63 to 0.88 per eV per atom. So large a change may come from a sharp peak, and is then unreliable."]}, "run_times": {"this_property": ["r²SCAN+rVV10 single point with electric field gradients, 2 runs (15 atoms, spin-polarised): 48 s (196 k-points) and 2.1 min (7×7×7 k-mesh) on 16 vCPUs.", "r²SCAN+rVV10 single point (15 atoms, 196 k-points, spin-polarised): 1.7 min on 16 vCPUs (Intel Xeon).", "Together these used 73 vCPU-minutes."]}}